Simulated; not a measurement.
{"material": "ZnO with S on 2.08% of the anion sites, stress-free", "wanted": "its permittivity, stiffness and piezoelectric constants", "series": ["ZnO with n S on anion sites, in a cell of 48 formula units, stress-free: the number n changes"], "method": "Plane-wave PAW DFT in our DFT code, at 0 K, in a neutral periodic cell of 48 formula units, Zn48O47S, with a smooth cutoff centred at 570 eV (510 in HSE06). Structures were searched with the learned potential PET-MAD, and relaxed on the forces of r²SCAN+rVV10. Vacancies and guest anions are on the lowest sites that a search of the stress-free phase found. The cell's a and c are relaxed, and it keeps its hexagonal shape. Values in r²SCAN, PBEsol, LDA and HSE06 are each relaxed again in that functional, on its own lattice. Gaps are between the last filled and the first empty level on four k-points that include Γ, after a search for lower electronic states. Optical permittivities and Born charges are by perturbation theory, on k-points that our DFT code refines. The ions' harmonic response, the stiffness and the Berry phases are by finite differences on a shifted 2×2×2 k-mesh, and in HSE06 on those four points.", "definitions": "Permittivities are relative and at fixed strain, stiffnesses are at fixed field, and piezoelectric constants are the proper ones. All are those of one domain, with no part from moving walls, hopping defects or a change of phase. Axis 3 is c, from a cation to the anion that it bonds along c, and the tensors are averaged about it. d33f = e33/C33 and e31f = e31 − e33·C13/C33 are a clamped film's, kt² = e33²/(e33² + ε₀·ε33·C33), and the sound speed is the longitudinal one at open circuit. The effective polar frequency is that at which one vibration with all the Born charges' strength would give the ions' part of the permittivity. The shifts are means along axis 3, for a field or a strain along it, and linearity is tested only there. Coordinations are Hoppe's effective ones.", "known_errors": ["Mean errors of r²SCAN+rVV10 against measurements at room temperature, with marks that were set beforehand: undoped wurtzites' stiffness, 5% on 15 values (mark 10%); undoped wurtzites' piezoelectric constants, 17% on 6 values (mark 20%); undoped wurtzites' static permittivity, 8% on 5 values (mark 15%); d33 in wurtzite alloys other than AlScN, 57% on 4 values (mark 30%), which misses; their gain in d33, 37% on 6 changes with doping (mark 50%); wurtzites' optical permittivity, 12% on 11 values (mark 10%) and 37% on 5 changes with doping (mark 50%), which misses.", "For ZnO and its alloys alone, the sizes were off by these amounts: static permittivity +12 to +18% (2 values); constants e +9 to +43% (3 values); constants d +71 to +122% (2 values); stiffness −19 to +14% (5 values); optical permittivity +13 to +20% (7 values).", "Most alloys' measured values are films' or resonators', and laboratories differ by up to about half, so that error may not all be the method's. Strained films, GaN's piezoelectric constants and hosts other than AlN, GaN and ZnO weren't checked against measurements.", "Against denser k-meshes, in three alloys, the semilocal permittivities, stiffnesses and e33 moved by 0.2% at most, and the shears' e by under 2%.", "In 8 polar cells VASP, along our DFT code's patterns of shifts, differed on average by 12.6% in the ions' part of ε33, 1.2% in e33 and 0.3% in C33.", "In 12 nitride alloys, the standard deviation between two or three quasi-random arrangements was 0 to 8% in e33, 1 to 12% in d33f and 0 to 5% in ε33."], "phases": {"wurtzite": {"static_permittivity_33": {"r²SCAN+rVV10": 9.61, "r²SCAN": 9.74, "PBEsol": 10.94, "LDA": 10.21, "HSE06": 9.15}, "static_permittivity_11": {"r²SCAN+rVV10": 8.79, "r²SCAN": 8.88, "PBEsol": 10.07, "LDA": 9.45, "HSE06": 8.21}, "optical_permittivity_33": {"r²SCAN+rVV10": 4.5, "r²SCAN": 4.45, "PBEsol": 5.37, "LDA": 5.17, "HSE06": 3.84}, "optical_permittivity_11": {"r²SCAN+rVV10": 4.43, "r²SCAN": 4.38, "PBEsol": 5.31, "LDA": 5.1, "HSE06": 3.77}, "e33_C_per_m2": {"r²SCAN+rVV10": 1.31, "r²SCAN": 1.24, "PBEsol": 1.23, "LDA": 1.3, "HSE06": 1.14}, "e31_C_per_m2": {"r²SCAN+rVV10": -0.66, "r²SCAN": -0.62, "PBEsol": -0.63, "LDA": -0.67, "HSE06": -0.56}, "e15_C_per_m2": {"r²SCAN+rVV10": -0.52, "r²SCAN": -0.49, "PBEsol": -0.49, "LDA": -0.52, "HSE06": -0.43}, "d33_pm_per_V": {"r²SCAN+rVV10": 12.4, "r²SCAN": 11.4, "PBEsol": 11.6, "LDA": 11.5, "HSE06": 9.8}, "d31_pm_per_V": {"r²SCAN+rVV10": -6.2, "r²SCAN": -5.7, "PBEsol": -5.8, "LDA": -5.8, "HSE06": -4.7}, "d15_pm_per_V": {"r²SCAN+rVV10": -14.3, "r²SCAN": -12.9, "PBEsol": -13.6, "LDA": -13.9, "HSE06": -10.1}, "d33f_pm_per_V": {"r²SCAN+rVV10": 5.91, "r²SCAN": 5.67, "PBEsol": 5.72, "LDA": 5.49, "HSE06": 5.27}, "e31f_C_per_m2": {"r²SCAN+rVV10": -1.34, "r²SCAN": -1.25, "PBEsol": -1.25, "LDA": -1.34, "HSE06": -1.1}, "thickness_coupling_kt2_percent": {"r²SCAN+rVV10": 8.3, "r²SCAN": 7.5, "PBEsol": 6.8, "LDA": 7.3, "HSE06": 6.9}, "C33_GPa": {"r²SCAN+rVV10": 221, "r²SCAN": 219, "PBEsol": 214, "LDA": 236, "HSE06": 217}, "C11_GPa": {"r²SCAN+rVV10": 208, "r²SCAN": 207, "PBEsol": 200, "LDA": 218, "HSE06": 209}, "C12_GPa": {"r²SCAN+rVV10": 131, "r²SCAN": 126, "PBEsol": 122, "LDA": 136, "HSE06": 119}, "C13_GPa": {"r²SCAN+rVV10": 116, "r²SCAN": 111, "PBEsol": 107, "LDA": 121, "HSE06": 103}, "C44_GPa": {"r²SCAN+rVV10": 36, "r²SCAN": 38, "PBEsol": 36, "LDA": 38, "HSE06": 42}, "sound_speed_along_c_km_per_s": {"r²SCAN+rVV10": 6.48, "r²SCAN": 6.46, "PBEsol": 6.35, "LDA": 6.56, "HSE06": 6.43}, "gap_eV": {"r²SCAN+rVV10": 1.2, "r²SCAN": 1.24, "PBEsol": 0.7, "LDA": 0.79, "HSE06": 2.42}, "lattice_constants_A": {"r²SCAN+rVV10": [3.236, 5.217], "r²SCAN": [3.246, 5.233], "PBEsol": [3.24, 5.233], "LDA": [3.198, 5.173], "HSE06": [3.26, 5.242]}, "what_explains_them_in_r²SCAN+rVV10": {"c_over_a": 1.612, "mean_u": 0.3793, "least_and_most_buckling_of_a_column_A": [0.48, 0.64], "volume_per_cation_site_A3": 23.66, "density_g_per_cm3": 5.736, "by_element": {"Zn": {"coordination": 4.0, "bond_A": 1.971, "bader_charge_e": 1.28, "born_charge_11_33_e": [2.09, 2.14], "shift_against_O_pm_per_MV_per_cm": 0.31, "shift_against_O_pm_per_percent_of_strain": 1.36}, "O": {"coordination": 4.0, "bond_A": 1.969, "bader_charge_e": -1.29, "born_charge_11_33_e": [-2.1, -2.15]}, "S": {"coordination": 4.0, "bond_A": 2.242, "bader_charge_e": -1.0, "born_charge_11_33_e": [-1.47, -1.62], "shift_against_O_pm_per_MV_per_cm": 0.09, "shift_against_O_pm_per_percent_of_strain": -0.42}}, "vacancies'_and_guest_anions'_sites": [{"what": "S", "bonded_sites": ["Zn", "Zn", "Zn", "Zn"]}], "effective_polar_frequency_11_33_per_cm": [401, 380], "ions'_part_of_the_permittivity_33": {"linear": 5.11, "between fields of ±1 MV/cm": 5.11}, "with_the_ions_clamped": {"e33_C_per_m2": -0.68, "C33_GPa": 310}, "ions'_part_of_e33_C_per_m2": {"linear": 1.99, "between strains of ±0.5%": 1.99}}}}, "changes": {"from": "ZnO, stress-free", "the wurtzite phase's static permittivity along c": {"r²SCAN+rVV10": 0.09, "r²SCAN": 0.09, "PBEsol": 0.08, "LDA": 0.1, "HSE06": 0.11, "methods_agree_on_the_sign": "yes"}, "the wurtzite phase's e33, in C/m²": {"r²SCAN+rVV10": -0.02, "r²SCAN": -0.02, "PBEsol": -0.02, "LDA": -0.02, "HSE06": -0.02, "methods_agree_on_the_sign": "yes"}, "the wurtzite phase's d33 with its plane clamped, in pm/V": {"r²SCAN+rVV10": -0.04, "r²SCAN": -0.04, "PBEsol": -0.03, "LDA": -0.02, "HSE06": -0.03, "methods_agree_on_the_sign": "too close to tell"}, "the wurtzite phase's thickness coupling kt², in %": {"r²SCAN+rVV10": -0.3, "r²SCAN": -0.3, "PBEsol": -0.1, "LDA": -0.2, "HSE06": -0.2, "methods_agree_on_the_sign": "too close to tell"}, "the wurtzite phase's C33, in GPa": {"r²SCAN+rVV10": -2, "r²SCAN": -2, "PBEsol": -3, "LDA": -3, "HSE06": -2, "methods_agree_on_the_sign": "yes"}}, "r²SCAN+rVV10_structure_of_the_wurtzite_phase": {"cell_A": [[9.708, 0.0, 0.0], [0.0, 11.21, 0.0], [0.0, 0.0, 10.435]], "fractional_positions": {"Zn": "0.0000 0.0000 0.0004; 0.1682 0.2489 0.9994; 0.0000 0.1654 0.2509; 0.1685 0.4162 0.2483; 0.0000 0.0003 0.5019; 0.1640 0.2519 0.5018; 0.0000 0.1667 0.7521; 0.1663 0.4171 0.7523; 0.0000 0.4988 0.0009; 0.1659 0.7493 0.9997; 0.0000 0.6627 0.2510; 0.1623 0.9126 0.2513; 0.0000 0.4991 0.5003; 0.1654 0.7496 0.5018; 0.0000 0.6656 0.7506; 0.1658 0.9162 0.7516; 0.3323 0.0012 0.9998; 0.5000 0.2502 0.9712; 0.3133 0.1553 0.2595; 0.5000 0.4395 0.2591; 0.3330 0.9959 0.5017; 0.5000 0.2505 0.4944; 0.3315 0.1653 0.7411; 0.5000 0.4193 0.7410; 0.3352 0.5003 0.9998; 0.5000 0.7508 0.0008; 0.3315 0.6728 0.2507; 0.5000 0.9189 0.2489; 0.3296 0.5026 0.5012; 0.5000 0.7502 0.5009; 0.3331 0.6677 0.7514; 0.5000 0.9160 0.7527; 0.6677 0.0012 0.9998; 0.8318 0.2489 0.9994; 0.6867 0.1553 0.2595; 0.8315 0.4162 0.2483; 0.6670 0.9959 0.5017; 0.8360 0.2519 0.5018; 0.6685 0.1653 0.7411; 0.8337 0.4171 0.7523; 0.6648 0.5003 0.9998; 0.8341 0.7493 0.9997; 0.6685 0.6728 0.2507; 0.8377 0.9126 0.2513; 0.6704 0.5026 0.5012; 0.8346 0.7496 0.5018; 0.6669 0.6677 0.7514; 0.8342 0.9162 0.7516", "O": "0.0000 0.9998 0.1899; 0.1621 0.2497 0.1890; 0.0000 0.1661 0.4401; 0.1666 0.4168 0.4383; 0.0000 0.0004 0.6909; 0.1644 0.2515 0.6900; 0.0000 0.1665 0.9408; 0.1678 0.4164 0.9415; 0.0000 0.4977 0.1899; 0.1630 0.7487 0.1889; 0.0000 0.6656 0.4405; 0.1651 0.9157 0.4404; 0.0000 0.4995 0.6898; 0.1660 0.7499 0.6907; 0.0000 0.6651 0.9396; 0.1661 0.9161 0.9405; 0.3282 0.9940 0.1896; 0.3294 0.1641 0.4471; 0.5000 0.4217 0.4468; 0.3333 0.9968 0.6900; 0.5000 0.2503 0.6864; 0.3295 0.1643 0.9301; 0.5000 0.4211 0.9301; 0.3302 0.5074 0.1895; 0.5000 0.7517 0.1902; 0.3327 0.6687 0.4401; 0.5000 0.9164 0.4386; 0.3304 0.5018 0.6896; 0.5000 0.7499 0.6903; 0.3336 0.6677 0.9403; 0.5000 0.9179 0.9418; 0.6718 0.9940 0.1896; 0.8379 0.2497 0.1890; 0.6706 0.1641 0.4471; 0.8334 0.4168 0.4383; 0.6667 0.9968 0.6900; 0.8356 0.2515 0.6900; 0.6705 0.1643 0.9301; 0.8322 0.4164 0.9415; 0.6698 0.5074 0.1895; 0.8370 0.7487 0.1889; 0.6673 0.6687 0.4401; 0.8349 0.9157 0.4404; 0.6696 0.5018 0.6896; 0.8341 0.7499 0.6907; 0.6664 0.6677 0.9403; 0.8340 0.9161 0.9405", "S": "0.5000 0.2510 0.1874"}}, "run_times": ["one phase's search with PET-MAD, and its r²SCAN+rVV10 relaxations in our DFT code, 2 runs (96 atoms): 155 to 724 s each on 8 vCPUs (Intel Xeon).", "r²SCAN+rVV10 relaxations and responses to fields and strains, for 1 phase, in our DFT code (96 atoms): 9,452 s on 16 vCPUs (Intel Xeon).", "the phases relaxed again in r²SCAN, in our DFT code, with steps from PET-MAD (96 atoms): 53 s on 8 vCPUs (AMD EPYC).", "r²SCAN relaxations and responses to fields and strains, for 1 phase, in our DFT code (96 atoms): 4,375 s on 16 vCPUs (Intel Xeon).", "the phases relaxed again in PBEsol, in our DFT code, with steps from PET-MAD (96 atoms): 41 s on 8 vCPUs (AMD EPYC).", "PBEsol relaxations and responses to fields and strains, for 1 phase, in our DFT code (96 atoms): 6,778 s on 16 vCPUs (Intel Xeon).", "the phases relaxed again in LDA, in our DFT code, with steps from PET-MAD (96 atoms): 39 s on 8 vCPUs (Intel Xeon).", "LDA relaxations and responses to fields and strains, for 1 phase, in our DFT code (96 atoms): 3,284 s on 16 vCPUs (Intel Xeon).", "HSE06 relaxations and responses to fields and strains, for 1 phase, in our DFT code (96 atoms): 10,088 s on 16 vCPUs (AMD EPYC)."]}